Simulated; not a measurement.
{"title": "HBr splitting its H–Br bond, from starts over Ga and PH, on bare GaP(110) (after 1 HBr)", "sort": "an anion's further protonation", "process": "chemical etching, by neutral molecules or atoms in a vacuum, with no ions, light or solvent", "equation": "*PH + HBr(g) → Br (on 1 Ga) + *PH–H", "notation": "A star marks an atom that is bound to the rest of the solid, a dot a dangling bond, and (g) one molecule or atom in the gas. A cation is written with every halogen that touches it, shared ones included, and without its other anions, so that isn't its valence.", "surface": "bare GaP(110). The surface had already been through *Ga + *P + HBr(g) → *Ga–Br + *P–H. Each earlier step gave the lowest such product that a search found, whatever its barrier.", "molecules": ["HBr, hydrogen bromide"], "series": [{"series": "A molecule parts over two of the surface's atoms (the etchant: HBr; the proton's relay: none; the earlier steps: 1 × HBr on one anion; the atoms to which its halves are drawn: a cation and PH)", "what_changes": "the surface and its site", "here": "bare GaP(110); Ga and PH"}, {"series": "A molecule parts over two of the surface's atoms (the etchant: HX; the proton's relay: none; the surface: bare GaP(110); the earlier steps: 1 × HX on one P; the atoms to which its halves are drawn: Ga and PH)", "what_changes": "the halogen X", "here": "Br"}], "method": {"slab": "The slab was cut from the bulk crystal, with 5 atomic layers and a bare, relaxed back. The lowest 2 are held. For this record DFT relaxed all but the 24 held atoms of the slab's 62 (Ga₃₀P₃₀HBr), in a periodic cell of 11.53 by 10.87 Å at 90° (1.25 nm²) that is 25 Å high.", "dft": "Plane-wave PAW DFT, with a cutoff of 510 eV (around which the plane waves fade out), a 2×2 mesh of k-points shifted from Γ by 0.5 and 0.5 of a step, Gaussian smearing of 0.01 eV and a dipole correction. Each gas is one molecule in a box, at the same cutoff. Structures were converged on r²SCAN+rVV10's own forces, to 0.03 eV/Å unless a doubt says otherwise, by our optimiser, in which a learned potential only chooses the next point. Each energy is then a single point with a search for lower electronic states, magnetic ones included. The values in HSE06-D3(BJ), rev-vdW-DF2, RPBE and ωB97M-V are such single points on r²SCAN+rVV10's structures, and not those methods' own minima or saddles. RPBE has no dispersion term, so can put a state that dispersion binds, as it does a large adsorbed molecule, far too high.", "search": "Paths were searched with the potential PET-MAD (PET-MAD-S 1.6, learned from r²SCAN without spin), with D3(BJ) added. From 5 choices of reacting atoms it relaxed 285 poses with the bonds half made, tried to climb from 8 of them to saddles, and drove the bonds from 78 other starts, and found 2 paths, repeats included. The choices were of these sorts: over two bonded atoms; over two atoms that aren't bonded. 2 of the lowest paths were then tried in DFT. A path, or another reaction altogether, may exist. Beside those counts, a second search from 26 new starts, with another learned potential, offered DFT one further path.", "zero_point_terms": "They are harmonic, from the vibrations of 9 atoms at and around the reacting bonds, with all the others held.", "warnings": "The optimiser's points go through the program's interface for dynamics, which can warn of a trajectory's energy whenever the search jumps to an unrelated structure. A real change of electronic state at a given structure shows against its single point, and is then listed as a doubt."}, "known_errors": ["This sort of step hasn't been checked against measurements. Where 17 saddles from the same search were set against experiments, mostly for small molecules on silicon and metals, r²SCAN+rVV10's energy from the gas was off by 0.38 eV on average (70% of their mean size), and too low in 16.", "In a random 44 steps with a whole barrier, a harder search from another seed moved that by a mean 0.04 eV (3%), and lowered no highest saddle by over 0.05 eV, but in two it found only a barrier 0.3 or 0.5 eV (5 or 48%) higher. Of eight with a partial or stray path, it lowered one by 1.05 eV (75% of those barriers' mean). Of 11 with no barrier, it gave a saddle in one. ", "Energies are electronic ones, extrapolated to no smearing, with no zero-point, thermal or entropy terms and no spin–orbit coupling. They hold for this slab and coverage, and the slab's size wasn't varied for this case.", "A surface that earlier steps prepared may not be in its lowest form. "], "doubts": ["Some of these results are doubtful; see the notes after them."], "reacting_bonds": {"mechanism_searched": "The molecule's Br is drawn towards Ga, but may end elsewhere. Its H goes to PH.", "where_the_product's_search_began": "over two bonded atoms", "bonds_to_form": ["P55–H64"], "bonds_to_break": ["Br63–H64"], "pairs_that_the_search_drew_together": ["Ga51–Br63"], "bonds_free_to_break_or_stay": ["Ga51–P55"]}, "outcome": "No path for this step was found, so the barrier is unknown. The search ended thus: “It reacted in another way first.” The product is the lowest that a separate search with the potential found, relaxed by DFT.", "values": [{"quantity": "barrier", "definition": "No path was found.", "eV": null}, {"quantity": "reaction energy", "definition": "The energy of the surface after the step less that of the reactants apart. It's negative where the step releases energy.", "eV": {"r²SCAN+rVV10": -0.7, "HSE06-D3(BJ)": -0.75, "rev-vdW-DF2": -0.59, "RPBE": -0.1, "ωB97M-V": -0.74}, "agreement": "The slab's 4 methods with dispersion agree on the sign, and span 0.16 eV, or 23% of r²SCAN+rVV10's value. RPBE, without dispersion, has the same sign as r²SCAN+rVV10.", "zero_point_term_to_add_eV": {"r²SCAN+rVV10": 0.08}}], "states": {"about": "All of these are r²SCAN+rVV10's, unless a key names another method. An atom's number is its place in the cell, and a bonded neighbour is any atom within about 1.3 times the sum of the covalent radii, which at a saddle can be a mere contact. Energies count from the surface before the step, with any arriving gas far away. Stiff vibrations are the harmonic ones above 1300 cm⁻¹, of the atoms around the reacting bonds alone. A slab's gap and edges are those of the whole thin slab at its k-points, surface states and underside included, so they aren't the material's own. Those points omit Γ, so they can overstate even the slab's gap, and serve only to compare states. Where a molecule has no bound empty level, its LUMO is a state of its box. The dipole is the whole cell's, and is positive where its positive end is on top.", "in_order": [{"state": "the surface before the step", "is": "a minimum", "lengths_Å": {"Ga51–P55": 2.33}, "stiff_vibrations_per_cm": [2409], "bonded_neighbours_Å": {"Ga51": "P57 2.27, P45 2.30, P55 2.33", "P55": "H62 1.41, Ga51 2.33, Ga40 2.37, Ga49 2.42"}, "bader_charges_e": {"Ga51": 0.86, "P55": -0.11}, "gap_eV": {"r²SCAN+rVV10": 1.82, "HSE06-D3(BJ)": 2.26}, "band_edges_from_the_vacuum_eV": {"r²SCAN+rVV10": {"highest_filled": -6.05, "lowest_empty": -4.23}, "HSE06-D3(BJ)": {"highest_filled": -6.3, "lowest_empty": -4.05}}, "dipole_e_Å": -0.16}, {"state": "the arriving gas", "is": "a molecule of HBr", "lengths_Å": {"Br63–H64": 1.42}, "stiff_vibrations_per_cm": [2637], "bonded_neighbours_Å": {"Br63": "H64 1.42", "H64": "Br63 1.42"}, "bader_charges_e": {"Br63": -0.13, "H64": 0.13}, "homo_lumo_gap_eV": {"r²SCAN+rVV10": 6.8, "HSE06-D3(BJ)": 7.31}}, {"state": "the surface after the step", "is": "a minimum", "energy_eV": -0.7, "lengths_Å": {"P55–H64": 1.41, "Br63–H64": 2.95, "Ga51–Br63": 2.29, "Ga51–P55": 3.47}, "stiff_vibrations_per_cm": [2378, 2430], "bonded_neighbours_Å": {"Ga51": "P57 2.27, P45 2.31, Br63 2.29", "P55": "H62 1.41, H64 1.41, Ga40 2.37, Ga49 2.41", "Br63": "Ga51 2.29", "H64": "P55 1.41"}, "bader_charges_e": {"Ga51": 0.99, "P55": 0.7, "Br63": -0.49, "H64": -0.5, "sum over the atoms from the gas": -0.99}, "gap_eV": {"r²SCAN+rVV10": 1.8, "HSE06-D3(BJ)": 2.25}, "band_edges_from_the_vacuum_eV": {"r²SCAN+rVV10": {"highest_filled": -6.18, "lowest_empty": -4.38}, "HSE06-D3(BJ)": {"highest_filled": -6.46, "lowest_empty": -4.21}}, "dipole_e_Å": -0.27}]}, "structures": {"about": "Positions in Å of the reacting groups and the atoms that hold them, with the vacuum along +z. The minima and saddles are r²SCAN+rVV10's. The slab is periodic in its plane, so two bonded atoms may be printed a cell apart.", "the surface before the step": "Ga40 5.76 2.75 11.92; P45 7.69 -1.40 11.95; Ga49 3.67 0.05 13.92; Ga51 7.84 0.30 13.48; P55 5.75 1.29 13.78; P57 9.64 1.54 14.12; H62 5.89 2.15 14.89", "the surface after the step": "Ga40 5.76 2.79 11.89; P45 7.68 -1.39 11.97; Ga49 3.58 0.02 13.93; Ga51 8.33 -0.26 13.87; P55 5.40 1.60 13.91; P57 9.65 1.57 14.10; H62 5.04 2.61 14.84; Br63 7.73 -1.21 15.86; H64 6.59 1.18 14.56"}, "notes_on_the_results": {"doubts": ["One of the potential's lowest adsorbed complexes reacted as DFT relaxed it, by this step or another, so there may be a way with no barrier."]}, "run_times": ["search for the lowest product with the learned potential PET-MAD and D3(BJ), 2 runs (62 to 64 atoms): 103 to 199 s each on 16 vCPUs (AMD EPYC).", "r²SCAN+rVV10 relaxation, with the learned potential PET-MAD choosing the steps, 9 runs (60 to 64 atoms): 46 to 169 s each on 16 vCPUs (AMD EPYC, Intel Xeon).", "r²SCAN+rVV10 single point, with a search for lower electronic states, 9 runs (60 to 64 atoms): 67 to 210 s each on 16 vCPUs (AMD EPYC, Intel Xeon).", "r²SCAN+rVV10 relaxation of a molecule in the DFT code, with the learned potential PET-MAD choosing the steps (2 atoms): 11 s on 8 vCPUs (AMD EPYC).", "r²SCAN+rVV10 single point of a molecule in the DFT code, with a search for lower electronic states (2 atoms): 13 s on 8 vCPUs (AMD EPYC).", "relaxations with the learned potential PET-MAD and D3(BJ) (62 atoms): 52 s on 8 vCPUs (Intel Xeon).", "search for the step's paths with the learned potential PET-MAD and D3(BJ), 2 runs (64 atoms): 1,353 to 2,934 s each on 16 vCPUs (AMD EPYC).", "starts for a second search with the learned potential PET-MAD and D3(BJ), 2 runs (64 atoms): 81 to 109 s each on 8 vCPUs (AMD EPYC, Intel Xeon).", "searches for saddles and their ends with a learned potential, and not DFT, 2 runs (64 atoms): 53 to 77 s each on one shared H100.", "single points on a second search's paths with the learned potential PET-MAD and D3(BJ), 2 runs (64 atoms): 29 to 42 s each on 4 vCPUs (AMD EPYC, Intel Xeon).", "r²SCAN+rVV10 search for saddles and their ends in the DFT code, with the learned potential PET-MAD choosing the steps, 2 runs (64 atoms): 531 to 787 s each on 16 vCPUs (AMD EPYC, Intel Xeon).", "rev-vdW-DF2 single point of a molecule in the DFT code, with a search for lower electronic states (2 atoms): 11 s on 8 vCPUs (AMD EPYC).", "RPBE single point of a molecule in the DFT code, with a search for lower electronic states (2 atoms): 6 s on 8 vCPUs (AMD EPYC).", "HSE06-D3(BJ) single point of a molecule in the DFT code, with a search for lower electronic states (2 atoms): 15 s on 8 vCPUs (AMD EPYC).", "ωB97M-V single point of a molecule in the DFT code, with a search for lower electronic states (2 atoms): 37 s on 8 vCPUs (AMD EPYC).", "rev-vdW-DF2 single point, with a search for lower electronic states, 2 runs (62 to 64 atoms): 63 to 90 s each on 16 vCPUs (Intel Xeon).", "RPBE single point, with a search for lower electronic states, 2 runs (62 to 64 atoms): 47 to 49 s each on 16 vCPUs (AMD EPYC).", "HSE06-D3(BJ) single point, with a search for lower electronic states, 2 runs (62 to 64 atoms): 24 to 26 s each on one H100.", "ωB97M-V single point, with a search for lower electronic states, 2 runs (62 to 64 atoms): 46 to 47 s each on one H100.", "r²SCAN+rVV10 force constants by finite differences in the DFT code, 2 runs (62 to 64 atoms): 401 to 528 s each on 16 vCPUs (AMD EPYC).", "r²SCAN+rVV10 force constants by finite differences in the DFT code (2 atoms): 19 s on 8 vCPUs (AMD EPYC)."]}